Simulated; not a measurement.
{"formula": "Ca3SbTe", "space_group": "Cmce", "property": "band gap under pressure", "method": {"name": "r²SCAN+rVV10, from cells of slightly less and more volume with the shape and atoms relaxed, at 0 K", "program": "dft", "known_error": "In our tests of r²SCAN on nine mostly stiff crystals without moments, the gap's dE/d ln V was on average 1.0 eV from the measured one and its dE/dP 7 meV per GPa, though a soft crystal's error per GPa can be many times that."}, "notes": ["The slopes leave out spin–orbit coupling, which can change them.", "The remaining notes are on the crystal's structure and ground state.", "Without spin–orbit coupling, a narrow gap in r²SCAN+rVV10 of a compound of Sb, Te, Hg or Tl can be too wide as well as too narrow."], "caution": "Some of these results are doubtful; see the notes after them.", "structure": {"cell": {"a": 13.09, "b": 11.334, "c": 8.534}, "sites": [["Ca", "8f", 0, 0.0774, 0.2184], ["Ca", "16g", 0.1533, 0.1491, 0.5855], ["Sb", "8e", 0.25, 0.1001, 0.25], ["Te", "8f", 0, 0.1813, 0.8831]], "relaxed_in": "r²SCAN+rVV10", "starting_structure": "a calculated one from the Alexandria database"}, "values": {"gap_slope_with_pressure_meV_per_GPa": -24.0, "gap_slope_with_log_volume_eV": 0.89, "least_direct_gap_slope_with_log_volume_eV": 0.31, "hydrostatic_bulk_modulus_GPa": 37.3}, "ground_state": {"method": "r²SCAN+rVV10", "program": "dft", "energy_above_hull_meV_per_atom": 89, "band_gap_eV": 0.32, "band_gap_with_spin_orbit_eV": 0.32, "magnetic_order": "none"}, "notes_on_the_results": {"notes": ["With 1% less and more volume (steps of 0.01 in ln V), and the shape and atoms relaxed, the pressure changes by +0.38 and −0.37 GPa, which is a bulk modulus of 37.3 GPa. Each 1% of volume changes a by 0.51%, b by 0.26% and c by 0.23%.", "The r²SCAN+rVV10 gap changes by −9 meV when squeezed and by +9 meV when stretched, so dE/d ln V is 0.89 eV and dE/dP is −24.0 meV per GPa.", "The least direct gap changes by −3 meV when squeezed and by +3 meV when stretched, so its dE/d ln V is 0.31 eV and its dE/dP is −8.3 meV per GPa.", "A slope of under 1 eV in the volume is within the method's error, so even its sign is unsure."]}, "run_times": {"this_property": ["r²SCAN+rVV10 relaxation in a fixed cell, 6 runs (20 atoms, 72 k-points): from 16 s (1 step) to 42 s (4 steps) on 16 vCPUs, summing to 2.7 min.", "r²SCAN+rVV10 single point with band energies, 3 runs (20 atoms, 36 k-points, bands at 13 k-points): 7 to 18 s each on 16 vCPUs, summing to 38 s.", "Together these used 54 vCPU-minutes."]}}